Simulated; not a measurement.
{"formula": "C8H16FeN4Na2O4S2", "space_group": "P2_1/c", "property": "electric field gradients and quadrupole couplings", "method": {"name": "r²SCAN+rVV10", "program": "dft", "known_error": "In our tests on 74 crystals, 83 quadrupole couplings of various elements lay typically 10% from the measured ones, and within 25% four times in five, though small ones can be far off."}, "notes": ["The gradients are for atoms at rest. Vzz is the tensor's principal value of largest size. A coupling is the size of eQVzz/h, for the isotope's tabulated quadrupole moment Q (Stone, IAEA, INDC(NDS)-0833, 2021). A site's number counts its element's sites in the structure's order.", "Our tests had no ²H, and no ¹⁴N in a molecule. Where water or a CH₃, NH₃ or NH₄ group turns, a measured coupling is an average, and can be far smaller.", "The remaining notes are on the crystal's structure and ground state.", "The gap in r²SCAN+rVV10 is typically 20 to 30% too narrow, by our tests."], "caution": "Some of these results are doubtful; see the notes after them.", "values": {"sites": {"Na1": {"Vzz_1e21_V_per_m2": -1.28, "asymmetry": 0.87, "Vzz_axis": "towards a neighbouring O", "isotope": "23Na", "quadrupole_coupling_size_MHz": 3.22, "highest_NQR_line_MHz": 1.8}, "Na2": {"Vzz_1e21_V_per_m2": 1.64, "asymmetry": 0.76, "Vzz_axis": "at 89° to its shortest bond (to N)", "isotope": "23Na", "quadrupole_coupling_size_MHz": 4.13, "highest_NQR_line_MHz": 2.25}, "Fe": {"Vzz_1e21_V_per_m2": 12.0, "asymmetry": 0.12}, "C1": {"Vzz_1e21_V_per_m2": 2.37, "asymmetry": 0.06}, "C2": {"Vzz_1e21_V_per_m2": -5.97, "asymmetry": 0.06}, "C3": {"Vzz_1e21_V_per_m2": -6.16, "asymmetry": 0.09}, "C4": {"Vzz_1e21_V_per_m2": 2.45, "asymmetry": 0.06}, "O1": {"Vzz_1e21_V_per_m2": 16.0, "asymmetry": 0.13, "isotope": "17O", "quadrupole_coupling_size_MHz": 9.93, "highest_NQR_line_MHz": 2.97}, "O2": {"Vzz_1e21_V_per_m2": -13.4, "asymmetry": 0.87, "isotope": "17O", "quadrupole_coupling_size_MHz": 8.29, "highest_NQR_line_MHz": 2.24}, "N1": {"Vzz_1e21_V_per_m2": -7.09, "asymmetry": 0.12, "isotope": "14N", "quadrupole_coupling_size_MHz": 3.5, "highest_NQR_line_MHz": 2.73}, "N2": {"Vzz_1e21_V_per_m2": -6.48, "asymmetry": 0.1, "isotope": "14N", "quadrupole_coupling_size_MHz": 3.2, "highest_NQR_line_MHz": 2.48}, "H1": {"Vzz_1e21_V_per_m2": 2.76, "asymmetry": 0.03, "isotope": "2H", "quadrupole_coupling_size_MHz": 0.191, "highest_NQR_line_MHz": 0.145}, "H2": {"Vzz_1e21_V_per_m2": 2.79, "asymmetry": 0.04, "isotope": "2H", "quadrupole_coupling_size_MHz": 0.192, "highest_NQR_line_MHz": 0.146}, "H3": {"Vzz_1e21_V_per_m2": 2.75, "asymmetry": 0.03, "isotope": "2H", "quadrupole_coupling_size_MHz": 0.19, "highest_NQR_line_MHz": 0.144}, "H4": {"Vzz_1e21_V_per_m2": 2.85, "asymmetry": 0.04, "isotope": "2H", "quadrupole_coupling_size_MHz": 0.197, "highest_NQR_line_MHz": 0.149}, "H5": {"Vzz_1e21_V_per_m2": 2.69, "asymmetry": 0.05, "isotope": "2H", "quadrupole_coupling_size_MHz": 0.186, "highest_NQR_line_MHz": 0.141}, "H6": {"Vzz_1e21_V_per_m2": 3.71, "asymmetry": 0.12, "isotope": "2H", "quadrupole_coupling_size_MHz": 0.256, "highest_NQR_line_MHz": 0.2}, "H7": {"Vzz_1e21_V_per_m2": 2.82, "asymmetry": 0.04, "isotope": "2H", "quadrupole_coupling_size_MHz": 0.195, "highest_NQR_line_MHz": 0.148}, "H8": {"Vzz_1e21_V_per_m2": 3.61, "asymmetry": 0.12, "isotope": "2H", "quadrupole_coupling_size_MHz": 0.25, "highest_NQR_line_MHz": 0.194}, "S": {"Vzz_1e21_V_per_m2": -12.3, "asymmetry": 0.55, "isotope": "33S", "quadrupole_coupling_size_MHz": 20.6, "highest_NQR_line_MHz": 10.8}}}, "structure": {"cell": {"a": 6.697, "b": 8.435, "c": 14.067, "beta": 111.62}, "sites": [["Na", "2a", 0, 0, 0], ["Na", "2b", 0.5, 0, 0], ["Fe", "2c", 0, 0, 0.5], ["C", "4e", 0.0988, 0.175, 0.7265], ["C", "4e", 0.1613, 0.1744, 0.4829], ["C", "4e", 0.2304, 0.5823, 0.113], ["C", "4e", 0.3126, 0.5782, 0.8669], ["O", "4e", 0.1663, 0.6799, 0.4346], ["O", "4e", 0.3631, 0.5289, 0.6355], ["N", "4e", 0.2495, 0.2139, 0.9687], ["N", "4e", 0.3642, 0.6377, 0.1846], ["H", "4e", 0.0298, 0.252, 0.7686], ["H", "4e", 0.1364, 0.0593, 0.7631], ["H", "4e", 0.2419, 0.2271, 0.7198], ["H", "4e", 0.2733, 0.04, 0.3348], ["H", "4e", 0.3391, 0.6614, 0.8134], ["H", "4e", 0.3762, 0.6401, 0.656], ["H", "4e", 0.4531, 0.5746, 0.9372], ["H", "4e", 0.4478, 0.0306, 0.1966], ["S", "4e", 0.0994, 0.655, 0.8988]], "relaxed_in": "r²SCAN+rVV10", "starting_structure": "a measured one from the Crystallography Open Database"}, "ground_state": {"method": "r²SCAN+rVV10", "program": "dft", "energy_above_hull_meV_per_atom": 220, "magnetic_order": "none"}, "notes_on_the_results": {"notes": ["Where the asymmetry is near 1, Vzz's sign and axis say little.", "The remaining notes are on the crystal's structure and ground state.", "Its volume ends 6% smaller than in the measured structure from which it began. The calculation leaves out thermal and zero-point expansion."]}, "run_times": {"this_property": ["r²SCAN+rVV10 single point with electric field gradients (74 atoms, 60 k-points): 37 s on 16 vCPUs (AMD EPYC)."]}}